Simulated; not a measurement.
{"formula": "La3BC2F2", "space_group": "Pnma", "property": "electric field gradients and quadrupole couplings", "method": {"name": "r²SCAN", "program": "dft", "known_error": "In our tests on 74 crystals, 83 quadrupole couplings of various elements lay typically 10% from the measured ones, and within 25% four times in five, though small ones can be far off."}, "notes": ["The gradients are for atoms at rest. Vzz is the tensor's principal value of largest size. A coupling is the size of eQVzz/h, for the isotope's tabulated quadrupole moment Q (Stone, IAEA, INDC(NDS)-0833, 2021). A site's number counts its element's sites in the structure's order."], "structure": {"cell": {"a": 13.507, "b": 3.747, "c": 11.176}, "sites": [["La", "4c", 0.124, 0.25, 0.0857], ["La", "4c", 0.3572, 0.25, 0.897], ["La", "4c", 0.3602, 0.25, 0.2646], ["B", "4c", 0.2262, 0.25, 0.5812], ["C", "4c", 0.2661, 0.25, 0.7061], ["C", "4c", 0.2706, 0.25, 0.4585], ["F", "4c", 0.0207, 0.25, 0.8917], ["F", "4c", 0.0442, 0.25, 0.2911]], "relaxed_in": "r²SCAN", "starting_structure": "a guess, made by putting other elements into another crystal's structure, and relaxing or resizing it with learned potentials"}, "values": {"sites": {"La1": {"Vzz_1e21_V_per_m2": -7.84, "asymmetry": 0.21, "isotope": "139La", "quadrupole_coupling_size_MHz": 39.1, "highest_NQR_line_MHz": 8.33}, "La2": {"Vzz_1e21_V_per_m2": 4.12, "asymmetry": 0.01, "isotope": "139La", "quadrupole_coupling_size_MHz": 20.5, "highest_NQR_line_MHz": 4.4}, "La3": {"Vzz_1e21_V_per_m2": -13.8, "asymmetry": 0.34, "isotope": "139La", "quadrupole_coupling_size_MHz": 69.0, "highest_NQR_line_MHz": 14.6}, "B": {"Vzz_1e21_V_per_m2": -2.21, "asymmetry": 0.28, "Vzz_axis": "along c", "isotope": "11B", "quadrupole_coupling_size_MHz": 2.17, "highest_NQR_line_MHz": 1.1}, "C1": {"Vzz_1e21_V_per_m2": -2.05, "asymmetry": 0.21}, "C2": {"Vzz_1e21_V_per_m2": -2.16, "asymmetry": 0.17}, "F1": {"Vzz_1e21_V_per_m2": -1.5, "asymmetry": 0.15}, "F2": {"Vzz_1e21_V_per_m2": 1.05, "asymmetry": 0.27}}}, "ground_state": {"method": "r²SCAN", "program": "dft", "energy_above_hull_meV_per_atom": 0, "magnetic_order": "none"}, "notes_on_the_results": {"notes": ["By Löwdin's projections, B's p orbital along the axis of Vzz holds 0.87 electrons, and the two across it 0.80 each on average. These counts move charge from anions to cations, so they compare only between sites with like neighbours, and to about 0.03 electron. In our tests an imbalance of under 0.2 electron followed the gradient poorly.", "At La1, La2, La3, C1, C2, F1 and F2, a coarser mesh of k-points may change the gradient by up to a quarter, or by 0.04 × 10²¹ V/m² where it is small."]}, "run_times": {"this_property": ["r²SCAN single point with electric field gradients, 2 runs (32 atoms): 22 s (108 k-points) and 30 s (180 k-points) on 16 vCPUs (AMD EPYC).", "r²SCAN single point (32 atoms, 168 k-points): 61 s on 16 vCPUs (AMD EPYC).", "Together these used 30 vCPU-minutes."]}}